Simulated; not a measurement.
{"material": "amorphous Hf₆₀Ti₃₅Lu₅ oxide", "family": "amorphous high-κ oxides", "design": {"base": "Hf", "second": "Ti", "second_percent": 35, "third": "Lu", "third_percent": 5, "fourth": null, "fourth_percent": 0, "nitrogen": 0}, "nominal_atomic_percent": {"Hf": 20.17, "Lu": 1.68, "O": 66.39, "Ti": 11.76}, "method": "One cell of this glass, which learned potentials quenched from the melt and DFT then relaxed. One cell's values scatter about the glass's. Springs kept the hot anions from pairing. So fast a quench leaves more disorder than a real glass has, and the composition may really crystallise or unmix. VASP then calculated the cells in r²SCAN+rVV10 at one k-point, without spin. A cell counts as relaxed if no force is over 0.15 eV/Å. A learned potential proposes how the ions follow a strain or a field, and directions in which it slides are pinned. That can leave one cell's modulus a fifth too high. The moduli are Voigt's averages, an upper bound. Neighbours are counted within 1.32 times the cation's usual distance to its three nearest anions, and their means are over the cations. The mean bond length averages each kind of bond's median. The formation energy is from the elements' crystals and molecules, whose runs had their own cutoff and k-meshes, with no correction. The electrons' responses are plain r²SCAN's. The spectrum is of independent electrons on a finer mesh, with the empty bands raised by HSE06's shift. Tauc's line is fitted where α is 30,000 to 200,000 per cm, and no gap is given where it ends well below the cells' lowest transitions. The index is at 633 nm, from ε∞ in a finite field, with that spectrum's dispersion.", "check_against_measurements": {"summary": "Against measurements on dense films and bulk glasses of oxides and oxynitrides, this method's mean error, and its root-mean-square error in a change, were: density 1% low and 5% (45 cases); Young's modulus 18% low and 21% (29 cases); index 1% high and 3% (34 cases); dielectric constant κ 3% low and 37% (76 cases); Tauc gap 13% low and 23% (31 cases, and 1 with no value). Over amorphous materials of all sorts, they were 1% high and 2% for 50 bond lengths, and 1% high and 13% for 53 coordination numbers. No formation energy or thermal conductivity was compared.", "properties": {"density": {"bar": "met", "least_change_taken_as_resolved": "12%"}, "Young's modulus": {"bar": "missed, with an error in a change of 21% (23% among films), against a bar of 11% and 64% for predicting no change", "least_change_taken_as_resolved": "26%"}, "refractive index": {"bar": "missed, with an error in a change of 4.1% among films, against a bar of 3.5% and 19% for predicting no change", "least_change_taken_as_resolved": "7%"}, "dielectric constant κ": {"bar": "missed, with an error in a change of 37% (45% among films), against a bar of 15% and 90% for predicting no change", "least_change_taken_as_resolved": "57%"}, "Tauc gap": {"bar": "missed, with an error in a change of 23%, against a bar of 9% and 39% for predicting no change", "least_change_taken_as_resolved": "26%"}, "mean bond length": {"bar": "missed, with an error in a change of 2.7% among films, against a bar of 2% and 22% for predicting no change", "least_change_taken_as_resolved": "4%"}, "mean coordination number": {"bar": "missed, with an error in a change of 13% (15% among films), against a bar of 10% and 69% for predicting no change", "least_change_taken_as_resolved": "17%"}}}, "atoms_in_the_cell": {"Hf": 20, "Lu": 2, "O": 67, "Ti": 12}, "density_g_per_cm3": 7.537, "youngs_modulus_gpa": 119.68, "mean_coordination": 6.059, "mean_bond_length_angstrom": 2.056, "formation_energy_ev_per_atom": -3.599, "static_dielectric_constant": 19.309, "refractive_index": 2.16, "tauc_gap_ev": 4.45, "bulk_modulus_gpa": 78.121, "shear_modulus_gpa": 48.077, "electronic_dielectric_constant": 4.49, "hse06_gap_between_levels_at_gamma_ev": 4.317, "failures": [], "structure_from_the_learned_potential": {"cubic_cell_side_angstrom": 10.675, "positions_angstrom": {"Hf": [[7.791, 0.528, 3.978], [7.492, 9.87, 0.884], [8.938, 6.013, 5.7], [4.627, 8.686, 0.368], [0.901, 7.833, 6.274], [4.624, 0.3, 2.916], [4.45, 9.743, 6.035], [1.286, 2.14, 10.262], [2.671, 2.121, 5.891], [0.78, 5.445, 10.563], [1.082, 4.634, 7.396], [5.645, 6.343, 5.819], [2.066, 10.232, 8.417], [8.427, 2.36, 0.731], [9.764, 7.818, 9.177], [3.58, 7.265, 8.299], [4.875, 1.836, 10.649], [5.869, 3.373, 4.487], [2.427, 2.968, 2.64], [4.273, 5.434, 0.341]], "Lu": [[9.872, 7.884, 1.985], [10.181, 2.886, 4.484]], "O": [[7.39, 7.509, 5.407], [0.68, 8.705, 8.129], [6.08, 9.846, 4.12], [0.621, 1.016, 8.082], [4.328, 3.676, 9.813], [0.335, 5.789, 5.836], [3.465, 10.329, 4.408], [0.8, 9.671, 5.403], [9.857, 0.818, 3.917], [3.396, 0.574, 6.998], [1.373, 1.279, 1.589], [0.094, 5.852, 2.006], [8.259, 9.284, 2.881], [8.033, 6.688, 9.084], [2.223, 6.347, 7.159], [3.311, 9.738, 1.621], [9.317, 3.123, 2.383], [6.226, 9.377, 9.757], [2.599, 5.966, 9.912], [7.935, 2.408, 5.106], [9.256, 4.272, 6.886], [1.602, 3.701, 0.9], [5.535, 1.308, 8.81], [6.266, 5.446, 0.455], [6.884, 4.275, 2.98], [2.787, 8.838, 6.914], [6.549, 2.746, 0.437], [8.624, 10.081, 5.501], [0.654, 9.465, 2.422], [1.57, 1.606, 4.156], [9.388, 4.906, 4.087], [0.725, 10.353, 10.176], [4.609, 5.07, 4.677], [8.402, 1.633, 7.722], [8.06, 6.718, 2.675], [9.957, 2.003, 10.129], [4.876, 7.055, 9.845], [6.214, 8.367, 1.653], [3.929, 7.082, 1.601], [10.253, 7.401, 4.276], [1.048, 3.767, 9.179], [8.874, 8.675, 0.21], [6.913, 3.987, 8.5], [0.304, 7.414, 0.092], [3.692, 4.659, 2.22], [8.063, 0.83, 1.966], [0.868, 2.988, 6.217], [6.054, 1.595, 3.554], [5.72, 2.895, 6.518], [2.938, 1.049, 9.852], [1.259, 4.129, 3.793], [7.995, 0.601, 10.091], [3.936, 1.887, 1.804], [5.18, 7.378, 4.035], [9.486, 7.651, 6.885], [10.643, 5.94, 8.739], [7.104, 4.936, 5.747], [8.812, 4.567, 0.368], [3.215, 8.96, 9.534], [6.373, 10.054, 6.931], [5.512, 0.052, 1.003], [3.846, 2.655, 4.364], [8.73, 9.689, 8.28], [4.848, 5.526, 7.599], [2.257, 6.787, 4.019], [3.113, 3.569, 7.25], [4.988, 7.915, 6.875]], "Ti": [[0.741, 10.613, 3.943], [7.766, 3.227, 6.937], [6.765, 0.031, 8.672], [9.603, 0.739, 8.733], [4.861, 3.757, 7.961], [8.032, 8.987, 6.605], [8.441, 4.84, 2.406], [1.625, 10.236, 1.063], [3.82, 6.251, 3.292], [7.474, 5.196, 9.869], [0.608, 5.875, 3.773], [6.904, 8.054, 3.316]]}}, "structure_relaxed_by_dft": {"cubic_cell_side_angstrom": 10.704, "positions_angstrom": {"Hf": [[7.795, 0.553, 3.969], [7.53, 9.895, 0.872], [8.973, 6.04, 5.705], [4.655, 8.676, 0.344], [0.893, 7.857, 6.299], [4.673, 0.242, 2.896], [4.429, 9.776, 6.071], [1.296, 2.142, 10.292], [2.652, 2.155, 5.926], [0.802, 5.456, 10.594], [1.068, 4.652, 7.43], [5.683, 6.374, 5.815], [2.079, 10.253, 8.446], [8.435, 2.369, 0.724], [9.801, 7.833, 9.204], [3.605, 7.27, 8.303], [4.87, 1.821, 10.683], [5.845, 3.373, 4.53], [2.442, 2.963, 2.662], [4.287, 5.429, 0.348]], "Lu": [[9.929, 7.911, 2.0], [10.143, 2.936, 4.536]], "O": [[7.43, 7.538, 5.403], [0.675, 8.739, 8.163], [6.144, 9.864, 4.056], [0.621, 1.011, 8.155], [4.355, 3.687, 9.843], [0.341, 5.798, 5.847], [3.523, 10.31, 4.404], [0.78, 9.71, 5.453], [9.852, 0.869, 3.944], [3.374, 0.583, 7.007], [1.401, 1.305, 1.591], [0.182, 5.884, 2.007], [8.314, 9.313, 2.864], [8.052, 6.719, 9.124], [2.201, 6.374, 7.208], [3.332, 9.746, 1.596], [9.247, 3.142, 2.417], [6.271, 9.363, 9.784], [2.619, 5.968, 9.936], [7.908, 2.428, 5.13], [9.296, 4.272, 6.853], [1.658, 3.717, 0.893], [5.562, 1.269, 8.86], [6.284, 5.45, 0.471], [6.835, 4.327, 3.044], [2.777, 8.856, 6.926], [6.557, 2.732, 0.428], [8.622, 10.121, 5.494], [0.637, 9.53, 2.471], [1.6, 1.568, 4.185], [9.391, 4.966, 4.066], [0.821, 10.361, 10.237], [4.609, 5.102, 4.717], [8.437, 1.674, 7.74], [8.097, 6.746, 2.63], [9.997, 1.95, 10.198], [4.89, 7.042, 9.863], [6.247, 8.399, 1.64], [3.973, 7.09, 1.598], [10.315, 7.419, 4.294], [1.005, 3.773, 9.216], [8.935, 8.726, 0.196], [6.944, 4.013, 8.526], [0.322, 7.432, 0.086], [3.72, 4.66, 2.236], [8.048, 0.843, 1.963], [0.86, 3.001, 6.241], [6.025, 1.593, 3.605], [5.721, 2.919, 6.56], [2.961, 1.097, 9.844], [1.21, 4.102, 3.779], [8.009, 0.597, 10.099], [3.965, 1.869, 1.841], [5.251, 7.367, 4.003], [9.515, 7.675, 6.901], [10.664, 5.955, 8.769], [7.129, 4.958, 5.797], [8.815, 4.559, 0.368], [3.296, 8.999, 9.504], [6.377, 10.062, 6.937], [5.53, 0.036, 0.977], [3.819, 2.72, 4.41], [8.747, 9.729, 8.278], [4.866, 5.55, 7.606], [2.296, 6.772, 4.028], [3.101, 3.602, 7.292], [4.982, 7.932, 6.855]], "Ti": [[0.69, 10.665, 3.997], [7.774, 3.264, 6.956], [6.777, 10.697, 8.698], [9.609, 0.758, 8.749], [4.849, 3.794, 7.989], [8.056, 9.019, 6.606], [8.382, 4.852, 2.417], [1.64, 10.269, 1.117], [3.859, 6.246, 3.293], [7.491, 5.22, 9.898], [0.638, 5.883, 3.778], [6.945, 8.085, 3.296]]}}, "run_times": ["melt and quench on the learned potential PET-MAD-S 1.6 (with VASP's single points, to correct its pressure), 6 runs (98 to 101 atoms): 8,720 to 18,555 s each on 4 vCPUs (AMD EPYC).", "r²SCAN+rVV10 relaxation in VASP, 6 runs (98 to 101 atoms): 823 to 5,444 s each on 16 vCPUs (AMD EPYC, Intel Xeon).", "r²SCAN response to a field in VASP, 4 runs (98 to 101 atoms): 2,016 to 2,716 s each on 16 vCPUs (AMD EPYC).", "r²SCAN+rVV10 force constants in VASP, 4 runs (98 to 101 atoms): 870 to 1,207 s each on 16 vCPUs (AMD EPYC, Intel Xeon).", "r²SCAN+rVV10 elastic constants in VASP, 6 runs (98 to 101 atoms): 1,502 to 3,693 s each on 16 vCPUs (AMD EPYC).", "HSE06 levels in VASP, 4 runs (98 to 101 atoms): 253 to 488 s each on 16 vCPUs (AMD EPYC, Intel Xeon).", "r²SCAN optical spectrum in VASP, 4 runs (98 to 101 atoms): 663 to 1,875 s each on 16 vCPUs (AMD EPYC, Intel Xeon)."]}